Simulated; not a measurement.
{"formula": "Sc5HfAl4", "space_group": "P4/mmm", "property": "orbital make-up of the electronic states", "method": {"name": "r²SCAN, with Löwdin's projections of the states", "program": "our DFT code", "known_error": "In our tests on 61 crystals, our DFT code and VASP agreed within 0.05 eV on a centre and 1 point on a share nine times in ten, but another choice of orbitals often changes a share by 10 to 60% of itself, and typically moves a centre by 0.1 eV, or by 0.3 for an early metal's d and 0.7 for a metal's p."}, "notes": ["Our DFT code projects the states on free atoms' orbitals, made orthogonal by Löwdin's method, and our own script averages over energy, so counts and shares are approximate.", "A shell's centre is the mean energy of the middle 80% of its filled states, over all its element's atoms, and its marks are the means around their 10% and 90% points. Its count includes its share of the bonds, so a formally empty shell has one too.", "Energies are from the Fermi level, and states are counted down to −17 eV. A shell may have gaps between its marks, so its centre is a mean and needn't be a level. Weight in a distant band can pull a mark far out, and the centre too.", "Densities of states are of both spins, and are converged to about 5%, except beside narrow peaks and in dips. Those at the Fermi level are averaged over about 0.1 eV, so beside a steep edge they take in its tail.", "The rest of the states lies in shells that aren't named, such as most elements' outer s, or in no orbital, as between the atoms. Most metals' empty p shells aren't projected on, so their neighbours' counts and shares take in part of that weight.", "The d shell of Sc is wide enough to take in part of the neighbours' states, so its weight in the filled states and at the Fermi level can be too high.", "These states are calculated without spin–orbit coupling, which would split Hf 5d."], "values": {"filled_shells": {"Sc 3d": {"electrons_per_atom": 1.9, "centre_eV": -1.65, "lower_mark_eV": -4.4, "upper_mark_eV": -0.3}, "Hf 5d": {"electrons_per_atom": 3.1, "centre_eV": -1.09, "lower_mark_eV": -2.6, "upper_mark_eV": -0.2}, "Al 3p": {"electrons_per_atom": 2.4, "centre_eV": -2.58, "lower_mark_eV": -5.7, "upper_mark_eV": -0.8}}, "states_at_the_fermi_level_per_eV_per_atom": 0.63, "mean_states_per_eV_per_atom_in_ranges_from_the_fermi_level": {"−1.5 to 0 eV": 0.7, "−0.3 to 0 eV": 0.62, "0 to 0.3 eV": 0.55, "0 to 1.5 eV": 0.99}, "shares_at_the_fermi_level_percent": {"Sc 3d": 57, "Hf 5d": 18, "Al 3p": 13, "the rest": 11}, "states_at_the_fermi_level_per_eV_per_atom_of_its_element": {"Sc 3d": 0.73, "Hf 5d": 1.15, "Al 3p": 0.21}}, "structure": {"cell": {"a": 3.335, "c": 18.008}, "sites": [["Sc", "1a", 0, 0, 0], ["Sc", "2g", 0, 0, 0.1912], ["Sc", "2g", 0, 0, 0.3847], ["Hf", "1d", 0.5, 0.5, 0.5], ["Al", "2h", 0.5, 0.5, 0.0955], ["Al", "2h", 0.5, 0.5, 0.2877]], "relaxed_in": "r²SCAN", "starting_structure": "a calculated one from the Alexandria database"}, "ground_state": {"method": "r²SCAN", "program": "our DFT code", "energy_above_hull_meV_per_atom": 49, "magnetic_order": "none"}, "notes_on_the_results": {"notes": ["Within 1.5 eV of the Fermi level the density of states, per eV and atom and averaged over about 0.1 eV, is highest (1.53) at +1.40 eV. Within 1.5 eV of the Fermi level it is lowest (0.50) at −0.40 eV."]}, "run_times": {"this_property": ["Our DFT code, r²SCAN single point with density of states (10 atoms, 363 k-points, 1,600-point k-mesh for the density of states): 15 s on 16 vCPUs (AMD EPYC)."]}}